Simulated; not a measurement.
{"material": "amorphous SiO₂/largely crystalline HfO₂ with an oxide layer of 50% La and 50% Y", "family": "dipole layers between amorphous silica and largely crystalline hafnia", "design": {"dopant": "Y", "codopant": "La", "share": 50}, "added_cations_1e14_per_cm2": {"La": 3.63, "Y": 3.63}, "method": "Learned potentials made this structure. NEP89 quenched the two films, and PET-MAD relaxed them, and then, with every mass set to 25 u, melted the middle of the stack at 5000 K, held it at 3200 K for 4.5 ps, cooled it to 1400 K in 9 ps and then to 100 K, and relaxed it. r²SCAN at 500 eV (PAW, Γ point, dipole correction) then relaxed it for up to 12 steps, towards 0.12 eV/Å. Atoms tagged 0 stayed where the potentials put them, and those tagged 2 moved as one body. The undoped stacks' and crystalline oxides' values were calculated beforehand in the DFT code, with the same PAW files. A threshold shift is the vacuum step of a blank, which is the same stack with a layer of HfO₂, less this stack's.", "check_against_measurements": "This method missed its check: for six elements, differences between mean shifts were 0.32 V off, where 0.25 was allowed and predicting no change gives 0.44. That supports a large change's direction, and not its size. The other quantities are unchecked. Measured with Y alone, in other stacks: −0.14 V for 0.1 nm of its oxide, and −0.22 V for 0.7 nm (Zheng et al., IEEE Transactions on Electron Devices, 2022).", "limits": "There is no silicon channel, gate metal or fixed charge, and the layer was put at the interface by hand. The potentials have no explicit long-range electrostatics. PET-MAD's energies favour large dipoles more than r²SCAN's do, so it probably exaggerates differences between layers. The slab's free faces can set its gap. The melt's height is fixed by an assumed volume for each oxide, which the added thickness mostly repeats.", "note": "This is one small glass. Its step scatters from glass to glass by 0.6 to 1.2 V, depending on the layer, so only the mean of many is a prediction. A state's shares are as the DFT code divides it among the atoms, and another division would give other shares.", "zero_of_the_shifts": "The blank only adds HfO₂ to HfO₂, which should shift nothing, yet its vacuum step lies 0.26 ± 0.05 V from that of the stack with no layer, for an unknown cause. So the zero of these shifts is unsure by about that much, and those from the blank were mostly more negative than the measured ones.", "threshold_shift_of_all_cells_V": {"mean": -0.47, "standard_error": 0.073, "cells": 127, "mean_from_the_stack_with_no_layer": -0.209}, "r2SCAN": {"vacuum_step_hafnia_less_silica_eV": -1.825, "slab_gap_eV": 3.903, "highest_filled_state_shares": {"O": 0.92, "Si": 0.02, "Hf": 0.01, "La": 0.05, "Y": 0.01}, "lowest_empty_state_shares": {"O": 0.39, "Si": 0.0, "Hf": 0.6, "La": 0.0, "Y": 0.0}, "threshold_shift_V": 1.091, "largest_force_left_eV_per_angstrom": 0.067, "dopants": {"La": {"effective_coordination_number": 5.0, "oxygen_bond_angstrom": 2.392, "share_of_its_oxygens_on_Si": 0.29, "share_of_its_oxygens_on_Hf": 0.47}, "Y": {"effective_coordination_number": 5.66, "oxygen_bond_angstrom": 2.26, "share_of_its_oxygens_on_Si": 0.17, "share_of_its_oxygens_on_Hf": 0.61}}, "Si_O_Si_bridges": 45, "oxygens_on_one_Si": 6, "O_O_bonds": 0}, "structure_from_the_learned_potentials": {"cell_angstrom": [10.5, 10.5, 30.0], "elements": "O O Si O O O O O O O Si O O O Si Si O O Si Si O O Si Si O O Si O Si Si O Si Si Si Si Si O Si Si O Si O Si O O O O O Si O O O O O O Si O O O O O O O Si O O Si O O O O O O Hf Hf Hf O O O Hf O O O O O Hf O O O Hf Hf Hf O O O Hf O O O O O Hf O O O O O O O Hf O O O O Hf O Hf O O Hf Hf O O O Hf O O O O O Hf O Hf Hf Hf Hf O Hf O O O Hf O Hf La Y O O O Y La O O O O Y O O Y O O O La La", "tags": "10100010110100101111011010000011100011111111101011110000100000100001011122112221211122111112122221211212212122121111121221112222222111121112222111111111111111111111", "positions_angstrom": [[8.609, 8.45, 10.417], [10.096, 2.97, 6.385], [0.93, 9.589, 11.418], [10.276, 7.886, 8.508], [8.275, 9.634, 7.865], [0.673, 5.413, 7.627], [0.06, 4.345, 11.307], [6.567, 9.819, 5.72], [1.108, 6.544, 10.114], [1.648, 2.612, 14.371], [7.968, 6.648, 6.734], [10.461, 4.636, 13.958], [10.433, 0.871, 7.93], [6.603, 4.826, 8.726], [0.036, 5.395, 12.532], [10.237, 1.318, 6.375], [3.792, 4.95, 13.282], [8.423, 0.248, 12.198], [7.181, 9.811, 12.656], [2.097, 6.969, 11.322], [8.426, 7.992, 5.878], [6.433, 10.424, 13.926], [3.96, 4.747, 11.695], [3.906, 7.888, 8.284], [4.732, 7.894, 12.599], [9.047, 0.356, 5.751], [1.273, 0.52, 8.761], [5.052, 3.951, 6.905], [8.095, 9.594, 6.252], [8.754, 8.41, 8.817], [8.027, 4.518, 10.753], [5.362, 8.063, 11.108], [3.331, 2.163, 10.227], [2.573, 0.771, 6.221], [4.541, 2.48, 7.355], [5.128, 10.182, 6.385], [3.759, 1.018, 11.251], [9.654, 1.273, 12.189], [8.981, 7.897, 11.908], [9.261, 6.356, 12.248], [6.62, 5.215, 10.321], [6.384, 6.808, 10.69], [0.107, 3.023, 14.489], [3.083, 3.547, 11.065], [3.459, 6.166, 11.03], [2.347, 10.496, 7.656], [6.178, 9.509, 11.376], [4.578, 6.407, 8.135], [9.378, 3.694, 10.393], [1.373, 6.338, 12.645], [5.48, 4.471, 11.196], [9.379, 2.149, 10.865], [7.896, 7.128, 8.303], [5.435, 1.147, 7.067], [3.135, 2.264, 6.559], [9.962, 4.317, 7.347], [0.639, 0.518, 12.168], [4.354, 2.448, 8.962], [2.32, 7.533, 8.045], [6.473, 6.124, 6.377], [8.878, 5.3, 6.624], [1.109, 0.936, 5.54], [4.37, 8.359, 9.801], [0.96, 6.769, 8.521], [9.624, 3.639, 8.794], [4.681, 8.892, 7.27], [5.628, 5.337, 7.528], [1.882, 1.799, 9.526], [3.78, 10.468, 5.461], [2.238, 8.602, 11.538], [10.034, 3.146, 15.974], [0.825, 9.905, 9.846], [5.733, 5.653, 22.528], [6.988, 2.151, 24.11], [8.338, 3.844, 19.043], [5.816, 2.122, 20.339], [8.456, 5.655, 22.715], [5.734, 2.152, 22.527], [5.696, 0.402, 24.484], [6.211, 9.079, 17.313], [5.694, 7.408, 24.484], [9.756, 0.389, 20.904], [1.668, 0.484, 19.894], [4.408, 2.283, 18.873], [0.441, 3.904, 24.476], [9.572, 7.404, 23.002], [4.68, 9.039, 18.805], [1.965, 5.617, 18.718], [7.444, 4.219, 17.241], [6.196, 5.785, 17.096], [8.424, 0.388, 19.068], [6.99, 9.15, 24.11], [7.35, 6.006, 19.229], [3.208, 2.154, 22.724], [5.736, 9.148, 22.526], [9.571, 3.903, 23.002], [0.442, 0.403, 24.477], [4.972, 7.375, 20.9], [8.458, 9.152, 22.716], [4.51, 3.986, 20.843], [5.176, 0.234, 16.883], [4.32, 7.406, 23.014], [9.812, 7.323, 20.707], [8.138, 7.402, 24.532], [2.883, 3.904, 24.536], [4.752, 5.526, 18.62], [5.695, 3.906, 24.485], [2.674, 3.587, 17.095], [8.135, 3.904, 24.528], [1.733, 9.152, 24.109], [7.022, 3.817, 20.56], [0.441, 7.403, 24.477], [7.492, 7.378, 16.968], [9.655, 2.15, 18.915], [5.827, 5.563, 20.454], [7.042, 0.428, 20.578], [0.486, 2.108, 20.427], [0.484, 5.648, 22.52], [2.17, 9.297, 17.511], [1.734, 5.651, 24.108], [6.99, 5.654, 24.109], [1.832, 7.649, 20.144], [4.521, 0.382, 20.821], [9.81, 3.947, 20.871], [9.571, 0.404, 23.004], [3.206, 9.156, 22.724], [2.882, 0.404, 24.539], [3.207, 5.655, 22.722], [0.481, 2.151, 22.522], [8.137, 0.402, 24.531], [4.322, 0.404, 23.015], [4.83, 1.974, 14.743], [8.9, 7.395, 18.477], [0.643, 9.207, 20.349], [5.768, 9.27, 20.496], [4.322, 3.906, 23.012], [1.79, 3.62, 20.204], [3.293, 3.995, 18.906], [9.816, 5.41, 18.758], [0.483, 9.149, 22.522], [8.454, 2.153, 22.715], [1.735, 2.153, 24.108], [2.88, 7.404, 24.537], [0.644, 5.698, 20.317], [6.702, 1.749, 16.037], [3.537, 3.566, 15.01], [2.276, 6.731, 15.99], [9.833, 9.27, 18.826], [4.977, 7.619, 16.564], [3.131, 7.42, 18.104], [4.125, 0.124, 13.312], [10.201, 7.277, 16.964], [9.598, 2.139, 13.547], [7.141, 2.063, 18.704], [10.368, 8.661, 12.216], [4.017, 7.018, 14.541], [7.873, 8.363, 12.977], [2.912, 9.026, 14.497], [3.461, 0.335, 18.403], [5.112, 5.13, 15.631], [7.832, 10.427, 17.137], [7.267, 8.846, 19.149], [1.034, 8.773, 15.671], [0.624, 5.107, 16.694]]}, "structure_after_r2SCAN": {"cell_angstrom": [10.5, 10.5, 30.0], "elements": "O O Si O O O O O O O Si O O O Si Si O O Si Si O O Si Si O O Si O Si Si O Si Si Si Si Si O Si Si O Si O Si O O O O O Si O O O O O O Si O O O O O O O Si O O Si O O O O O O Hf Hf Hf O O O Hf O O O O O Hf O O O Hf Hf Hf O O O Hf O O O O O Hf O O O O O O O Hf O O O O Hf O Hf O O Hf Hf O O O Hf O O O O O Hf O Hf Hf Hf Hf O Hf O O O Hf O Hf La Y O O O Y La O O O O Y O O Y O O O La La", "tags": "10100010110100101111011010000011100011111111101011110000100000100001011122112221211122111112122221211212212122121111121221112222222111121112222111111111111111111111", "positions_angstrom": [[8.603, 8.445, 10.412], [10.096, 2.97, 6.385], [0.928, 9.554, 11.397], [10.276, 7.886, 8.508], [8.275, 9.634, 7.865], [0.673, 5.413, 7.627], [0.06, 4.248, 11.283], [6.567, 9.819, 5.72], [1.065, 6.518, 10.11], [1.553, 2.558, 14.177], [7.968, 6.648, 6.734], [10.389, 4.584, 13.902], [10.433, 0.871, 7.93], [6.603, 4.826, 8.726], [0.034, 5.33, 12.473], [10.237, 1.318, 6.375], [3.714, 4.922, 13.172], [8.406, 0.158, 12.172], [7.196, 9.711, 12.66], [2.085, 6.936, 11.286], [8.426, 7.992, 5.878], [6.459, 10.271, 13.957], [3.928, 4.724, 11.599], [3.906, 7.888, 8.284], [4.704, 7.823, 12.54], [9.047, 0.356, 5.751], [1.273, 0.52, 8.761], [5.052, 3.951, 6.905], [8.095, 9.594, 6.252], [8.754, 8.41, 8.817], [8.013, 4.454, 10.761], [5.371, 8.011, 11.077], [3.306, 2.138, 10.191], [2.573, 0.771, 6.221], [4.541, 2.48, 7.355], [5.128, 10.182, 6.385], [3.703, 0.969, 11.193], [9.61, 1.208, 12.118], [9.0, 7.845, 11.872], [9.277, 6.301, 12.173], [6.626, 5.176, 10.319], [6.406, 6.771, 10.683], [0.023, 2.947, 14.375], [3.047, 3.525, 11.003], [3.438, 6.141, 10.93], [2.347, 10.496, 7.656], [6.174, 9.451, 11.394], [4.578, 6.407, 8.135], [9.356, 3.629, 10.376], [1.378, 6.266, 12.605], [5.46, 4.442, 11.164], [9.328, 2.067, 10.789], [7.896, 7.128, 8.303], [5.435, 1.147, 7.067], [3.135, 2.264, 6.559], [9.962, 4.317, 7.347], [0.596, 0.475, 12.139], [4.354, 2.448, 8.962], [2.32, 7.533, 8.045], [6.473, 6.124, 6.377], [8.878, 5.3, 6.624], [1.109, 0.936, 5.54], [4.391, 8.353, 9.789], [0.96, 6.769, 8.521], [9.624, 3.639, 8.794], [4.681, 8.892, 7.27], [5.628, 5.337, 7.528], [1.853, 1.816, 9.498], [3.78, 10.468, 5.461], [2.236, 8.564, 11.503], [9.981, 3.012, 15.868], [0.838, 9.886, 9.83], [5.658, 5.511, 22.206], [6.913, 2.009, 23.788], [8.296, 3.692, 18.743], [5.764, 1.992, 20.028], [8.381, 5.513, 22.393], [5.659, 2.01, 22.205], [5.621, 0.26, 24.162], [6.155, 8.981, 16.981], [5.619, 7.266, 24.162], [9.685, 0.236, 20.585], [1.617, 0.377, 19.651], [4.37, 2.167, 18.566], [0.366, 3.762, 24.154], [9.497, 7.262, 22.68], [4.658, 8.914, 18.503], [1.923, 5.494, 18.483], [7.379, 4.085, 16.96], [6.154, 5.667, 16.833], [8.365, 0.251, 18.773], [6.915, 9.008, 23.788], [7.265, 5.906, 18.926], [3.133, 2.012, 22.402], [5.661, 9.006, 22.204], [9.496, 3.761, 22.68], [0.367, 0.261, 24.155], [4.888, 7.238, 20.572], [8.383, 9.01, 22.394], [4.438, 3.846, 20.544], [5.071, 0.108, 16.603], [4.245, 7.264, 22.692], [9.714, 7.207, 20.401], [8.062, 7.26, 24.21], [2.808, 3.762, 24.214], [4.684, 5.379, 18.337], [5.62, 3.764, 24.163], [2.586, 3.447, 16.844], [8.06, 3.762, 24.206], [1.658, 9.01, 23.787], [6.952, 3.69, 20.238], [0.366, 7.261, 24.155], [7.434, 7.265, 16.663], [9.597, 2.0, 18.61], [5.756, 5.424, 20.141], [6.977, 0.298, 20.282], [0.421, 1.973, 20.122], [0.409, 5.506, 22.198], [2.059, 9.155, 17.46], [1.659, 5.509, 23.786], [6.914, 5.512, 23.787], [1.737, 7.484, 19.928], [4.458, 0.236, 20.49], [9.718, 3.8, 20.561], [9.496, 0.262, 22.682], [3.131, 9.014, 22.402], [2.807, 0.262, 24.217], [3.131, 5.513, 22.4], [0.406, 2.009, 22.2], [8.062, 0.26, 24.209], [4.247, 0.262, 22.693], [4.791, 1.883, 14.471], [8.818, 7.278, 18.197], [0.597, 9.094, 20.006], [5.731, 9.129, 20.182], [4.247, 3.764, 22.69], [1.713, 3.476, 19.914], [3.226, 3.86, 18.636], [9.743, 5.291, 18.48], [0.408, 9.007, 22.2], [8.379, 2.011, 22.393], [1.66, 2.011, 23.786], [2.805, 7.262, 24.215], [0.568, 5.588, 20.032], [6.648, 1.68, 15.794], [3.469, 3.436, 14.789], [2.224, 6.656, 15.858], [9.779, 9.149, 18.497], [4.915, 7.485, 16.321], [3.108, 7.286, 17.905], [4.14, -0.041, 13.196], [10.1, 7.158, 16.684], [9.48, 2.1, 13.452], [7.09, 1.928, 18.412], [10.387, 8.601, 12.194], [3.905, 6.901, 14.406], [7.895, 8.269, 12.961], [2.818, 8.946, 14.366], [3.422, 0.207, 18.189], [5.026, 4.968, 15.44], [7.767, 10.325, 16.839], [7.231, 8.733, 18.838], [0.945, 8.701, 15.548], [0.588, 5.02, 16.478]]}, "run_times": ["melt and quench of 2 cells with the learned potential PET-MAD, 64 runs (164 atoms): 2,555 to 6,030 s each on 4 vCPUs (AMD EPYC, Intel Xeon).", "r²SCAN relaxation, 128 runs (164 atoms): 91 to 1,056 s each on 16 vCPUs (AMD EPYC, Intel Xeon).", "HSE06 single point, 4 runs (164 atoms): 394 to 1,043 s each on 16 vCPUs (AMD EPYC, Intel Xeon)."]}